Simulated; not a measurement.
{"formula": "CsCaNpBr6", "space_group": "P-31c", "property": "refractive index and optical absorption", "method": {"name": "r²SCAN+rVV10 by independent particles, moved to HSE06's gap, without excitons, local fields, phonons or spin–orbit coupling", "program": "dft", "known_error": "We have no test on magnets, and in our tests on 54 other crystals with direct gaps over 1.2 eV, it missed the refractive index measured below the gap by 3% on average."}, "notes": ["In a magnet one shift for all transitions is crude, and those within an ion's own shell, which colour many such crystals, are missing. Its magnetic order, with its orbitals, has less symmetry than the given structure, and so adds to any difference between polarisations. Domains, or warmth, would average that part out. With Np, spin–orbit coupling could lower the edge by anything from almost nothing to about 1.2 eV, and no value from this spectrum is corrected for that. If p, d or f levels of Np form a band edge, spin–orbit coupling mixes them, which can brighten a weak or forbidden transition, though not one that parity forbids, and can shrink the spread between polarisations. r²SCAN+rVV10 misplaces the f levels of Np, so the transitions from or to them are unreliable.", "Spin–orbit coupling, which is left out, splits a partly filled f shell, and may change the gap and this spectrum markedly.", "The onsets share the error of HSE06's gap. We have no test on such magnets, and in our tests on four magnetic dioxides of actinides HSE06 missed the measured gap by 0.3 eV on average.", "The remaining notes are on the crystal's structure and ground state.", "A partly filled 5f shell has several states in r²SCAN, and a calculation can end in one that is up to 0.1 eV per atom above the lowest, with another gap and another ranking of the magnetic orders.", "The ground state's moments on neptunium are the spins alone, without the orbital moments that spin–orbit coupling brings. The real moments on neptunium, and their order, may be quite different, or they may vanish.", "r²SCAN puts the filled 5f levels of neptunium too high and the empty ones too low, so the real gap may be much wider than r²SCAN's, as it was by 1.5 to 2 eV in our tests of three dioxides.", "With spin–orbit coupling a gap in r²SCAN+rVV10 is usually too narrow, so it needn't be nearer the real one than the gap without.", "r²SCAN+rVV10 can choose the wrong magnetic order, or give one to a crystal that really has none."], "caution": "Some of these results are doubtful; see the notes after them.", "values": {"refractive_index_at_long_wavelengths": 1.67, "electronic_permittivity": 2.78, "refractive_index_at_589_nm": 1.69, "refractive_index_at_589_nm_by_polarisation": {"across c": 1.7, "along c": 1.68}, "birefringence_at_long_wavelengths": 0.022, "birefringence_at_589_nm": 0.027, "abbe_number": 38, "onset_of_direct_absorption_at_1_per_μm_eV": 5.04, "onset_above_band_gap_eV": 1.24, "onset_of_direct_absorption_at_10_per_μm_eV": 5.17, "direct_absorption_at_589_nm_per_μm": 0, "efficiency_of_an_ideal_solar_cell_0.5_μm_thick_by_direct_absorption_percent": 0.1}, "structure": {"cell": {"a": 7.587, "c": 14.769}, "sites": [["Cs", "2b", 0, 0, 0], ["Ca", "2c", "1/3", "2/3", 0.25], ["Np", "2d", "2/3", "1/3", 0.25], ["Br", "12i", -0.0014, 0.3864, 0.636]], "relaxed_in": "r²SCAN+rVV10", "starting_structure": "a calculated one from the Alexandria database"}, "ground_state": {"method": "r²SCAN+rVV10", "program": "dft", "energy_above_hull_meV_per_atom": 58, "magnetic_order": "ferromagnetic", "kind_of_order_is_decided_in_this_method": false}, "notes_on_the_results": {"notes": ["Every transition is moved up by 1.89 eV, which makes the least direct gap 3.83 eV, as in HSE06. The band gap in HSE06 is 3.80 eV, and without phonons nothing is absorbed between the two.", "The transition across r²SCAN+rVV10's least direct gap, at Γ, is forbidden or nearly so: its Kane energy 2|p|²/m is under 0.01 eV. No transition at that point up to 3.0 eV higher has a mean Kane energy of 1 eV.", "Direct absorption that is under 1 per μm, but can still matter in a thick piece, begins at the least direct gap of 3.83 eV.", "Some polarisation reaches 1 per μm at 3.93 eV, but from 4.09 to 5.01 eV none does, and only at 5.15 eV do they all. By axis, it is first reached at 3.95 eV across c and 5.06 eV along c. In between, the strongest absorption falls back to 0.00 per μm, at 4.36 eV.", "Up to 11 eV, the mean ε₂, smoothed by 0.1 eV, has 5 peaks, of which the lowest in energy and the most prominent are 1.3 at 5.3 eV, 3.4 at 8.0 eV, 3.7 at 8.8 eV and 4.0 at 10.2 eV.", "The order of its spins splits polarisations that the given structure makes alike, so the spread of the onsets is unsure, and the birefringence may owe something to that order.", "A weaker band lies below the main absorption, and the onset at 1 per μm may be either's.", "The remaining notes are on the crystal's structure and ground state.", "The magnetic order is undecided, since the lowest states are too close to rank with confidence.", "A distortion to a lower symmetry strains the crystal by up to 1.0% and shifts atoms by up to 0.05 Å, which is averaged out in the structure that is given."]}, "run_times": {"this_property": ["HSE06 single point with band energies, 2 runs (18 atoms, 12 k-points, bands at 3 k-points, spin-polarised): 8.5 to 10 min each on 32 vCPUs (Intel Xeon).", "PBEsol+U single point, 3 runs (18 atoms, 4 k-points, spin-polarised): 30 s to 3.6 min each on 4 vCPUs (Intel Xeon), summing to 5.8 min.", "PBEsol+U search for the lowest filling of the orbitals (18 atoms, 4 k-points, spin-polarised, light settings): 3.7 min on 4 vCPUs (Intel Xeon).", "r²SCAN+rVV10 single point with independent-particle optics, 2 runs (18 atoms, 60 k-points, spin-polarised): 3.3 min (1 k-point for the optics, 74 empty bands) and 19 min (156 empty bands, k·p interpolation between the k-points) on 16 vCPUs.", "Together these used 17 vCPU-hours."]}}